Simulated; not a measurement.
{"formula": "Cs2RhNp2Se6", "space_group": "P-1", "property": "Bader charges", "method": {"name": "r²SCAN+rVV10, with Bader's analysis of the density", "program": "our DFT code", "known_error": "In our tests on over 100 crystals, our DFT code's and VASP's mean charges of an element differed by 0.01 e in the median, and by about 0.3 e at most, in perchlorates, where our DFT code's match a calculation with all the electrons."}, "notes": ["A Bader charge is not an oxidation state: in a salt it's usually smaller, and in an alloy it also counts how the atoms share the space.", "Our own script averages the atoms' charges, and gives any maximum of the density on a bond between two like atoms of a non-metal or metalloid to those atoms.", "Electrons between the atoms, as in an electride, count as an atom's unless the density has a maximum there.", "The values leave out spin–orbit coupling.", "The remaining notes are on the crystal's structure and ground state.", "A partly filled 5f shell has several states in r²SCAN, and a calculation can end in one that is up to 0.1 eV per atom above the lowest, with another gap and another ranking of the magnetic orders. An order of the 5f electrons can distort a crystal far more here than it really does: in our tests it strained a cubic one by 3.5%.", "The ground state's moments on neptunium are the spins alone, without the orbital moments that spin–orbit coupling brings. The real moments on neptunium, and their order, may be quite different, or they may vanish.", "r²SCAN puts the filled 5f levels of neptunium too high and the empty ones too low, which can close a gap, and then makes its magnetic order unreliable.", "r²SCAN+rVV10 can give a metal moments that are too large, or that the real one lacks, and can choose the wrong order."], "caution": "The crystal's structure or ground state is in some doubt; see the notes after the results.", "structure": {"cell": {"a": 6.669, "b": 7.019, "c": 8.861, "alpha": 100.7, "beta": 95.88, "gamma": 117.83}, "sites": [["Cs", "2i", 0.1652, 0.8162, 0.502], ["Rh", "1a", 0, 0, 0], ["Np", "2i", 0.3384, 0.6812, 0.9994], ["Se", "2i", 0.072, 0.3723, 0.1776], ["Se", "2i", 0.2369, 0.2402, 0.8261], ["Se", "2i", 0.3661, 0.0736, 0.1886]], "relaxed_in": "r²SCAN+rVV10", "starting_structure": "a calculated one from the Alexandria database"}, "values": {"mean_charges_e": {"Cs": 0.79, "Rh": 0.4, "Np": 1.82, "Se": -0.94}, "mean_basin_volumes_Å3": {"Cs": 38.0, "Rh": 16.4, "Np": 21.0, "Se": 33.8}}, "ground_state": {"method": "r²SCAN+rVV10", "program": "our DFT code", "energy_above_hull_meV_per_atom": 94, "magnetic_order": "ferromagnetic", "kind_of_order_is_decided_in_this_method": false}, "notes_on_the_results": {"notes": ["The basins leave out 4% of the cell, where the density is under 0.001 electrons per bohr³.", "The remaining notes are on the crystal's structure and ground state.", "The crystal's relaxation began in space group C2/m with 11 atoms in the primitive cell, and didn't keep that symmetry.", "The magnetic order is undecided, since the lowest states are too close to rank with confidence."]}, "run_times": {"this_property": ["Our DFT code, r²SCAN+rVV10 single point with Bader charges (22 atoms, 192 k-points, spin-polarised): 32 min on 32 vCPUs (Intel Xeon)."]}}